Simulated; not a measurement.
{"formula": "NbN", "space_group": "I4_1md", "property": "elastic stiffness", "method": {"name": "r²SCAN, from the stresses under strains of about 1% with the atoms relaxed, at 0 K", "program": "dft", "known_error": "In our tests of r²SCAN on semiconductors and insulators without moments, the bulk modulus was typically 6% from the measured one (167 crystals), and the shear modulus 4%, mostly too high (57)."}, "notes": ["The constants are the independent ones, in Voigt's notation, with x along a and y in the plane of a and b.", "The first three moduli are a polycrystal's, as Hill's means of Reuss's and Voigt's bounds, and they give the sound speeds and the Debye temperature. The hydrostatic bulk modulus is a single crystal's, in the limit of zero pressure. The minimum conductivity is Cahill's estimate of what vibrations alone would carry in the same solid fully disordered, at high temperature, and isn't the crystal's.", "An elastically stable crystal can still have unstable vibrations."], "caution": "The crystal's structure or ground state is in some doubt; see the notes after the results.", "structure": {"cell": {"a": 2.904, "c": 10.308}, "sites": [["Nb", "4a", 0, 0, 0], ["N", "4a", 0, 0, 0.4184]], "relaxed_in": "r²SCAN", "starting_structure": "a calculated one from the Alexandria database"}, "values": {"bulk_modulus_GPa": 331, "shear_modulus_GPa": 245, "young_modulus_GPa": 589, "poisson_ratio": 0.2, "elastically_stable": true, "elastic_constants_GPa": {"C11": 726, "C12": 151, "C13": 147, "C33": 645, "C44": 221, "C66": 238}, "density_g_per_cm3": 8.17, "hydrostatic_bulk_modulus_GPa": 331, "bulk_modulus_bounds_GPa": [331, 332], "shear_modulus_bounds_GPa": [243, 246], "universal_anisotropy_index": 0.06, "bulk_over_shear_modulus": 1.35, "young_moduli_along_x_y_z_GPa": [673, 673, 597], "linear_compressibilities_along_x_y_z_per_TPa": [0.95, 0.95, 1.12], "longitudinal_sound_speed_km_per_s": 8.97, "transverse_sound_speed_km_per_s": 5.47, "mean_sound_speed_km_per_s": 6.05, "debye_temperature_K": 813, "minimum_lattice_thermal_conductivity_W_per_m_K": 2.3}, "measured": ["Measured on NbN (hexagonal epsilon-NbN, P63/mmc): Debye temperature 738 K (ceramic, 300 K, from elastic constants, ultrasonic interferometry).", "Measured on NbN (phase not stated): Debye temperature 309 K.", "Measured on NbN (hexagonal epsilon-NbN, P63/mmc): Poisson's ratio 0.272 (ceramic, 300 K, ultrasonic interferometry).", "Measured on NbN (hexagonal epsilon, P63/mmc): Young's modulus 510 GPa (ceramic, 300 K, ultrasonic measurements).", "Measured on NbN (hexagonal): Young's modulus 480 GPa.", "Measured on NbN (ε, hexagonal, P63/mmc): Young's modulus 480 GPa.", "Measured on NbN (hexagonal epsilon, P63/mmc): bulk modulus 373 GPa (ceramic, 300 K, ultrasonic measurements).", "Measured on NbN (hexagonal epsilon-NbN, P63/mmc): bulk modulus 373.3 GPa (ceramic, 300 K, ultrasonic interferometry).", "Measured on NbN (hexagonal): density 8.43 g/cm³.", "Measured on NbN (B1 (NaCl), Fm-3m): density 8.43 g/cm³.", "Measured on NbN (hexagonal epsilon-NbN, P63/mmc): longitudinal speed of sound 8.77 km/s (ceramic, 300 K, ultrasonic interferometry).", "Measured on NbN (hexagonal epsilon-NbN, P63/mmc): shear modulus 200.5 GPa (ceramic, 300 K, ultrasonic interferometry).", "Measured on NbN (phase not stated): shear modulus 156 GPa (isotropic average).", "Measured on NbN (hexagonal epsilon-NbN, P63/mmc): transverse speed of sound 4.91 km/s (ceramic, 300 K, ultrasonic interferometry)."], "ground_state": {"method": "r²SCAN", "program": "dft", "energy_above_hull_meV_per_atom": 40, "magnetic_order": "none"}, "notes_on_the_results": {"notes": ["The remaining notes are on the crystal's structure and ground state.", "The crystal lies 40 meV per atom above another structure of this formula, one built by analogy with a form of TaN, in space group P-62m.", "Another structure of this formula, one from the Materials Project in space group P-6m2, lies 34 meV per atom below the crystal.", "At its size, the gap in r²SCAN is typically 20 to 40% too narrow, by our tests, and can be under half the real one."]}, "run_times": {"this_property": ["r²SCAN relaxation in a fixed cell for the elastic constants, 2 runs (4 atoms, 1,125 k-points, 4 steps): 11 s each on 16 vCPUs (AMD EPYC).", "r²SCAN relaxation in a fixed cell for the elastic constants, 2 runs (4 atoms, 1,125 k-points, 3 steps): 10 to 12 s each on 4 vCPUs (AMD EPYC).", "Together these used 7.3 vCPU-minutes."]}}